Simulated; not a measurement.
{"formula": "NiI2", "space_group": "R-3m", "property": "the electronic and static permittivities, Born charges and optical vibrations at Γ", "method": {"name": "the dielectric response, starting from the crystal as relaxed in r²SCAN+U+rVV10 (U = 2.4 eV on Ni)", "program": "our DFT code", "run_in": "r²SCAN+U+rVV10, with HSE06's ε∞", "as_run": ["Our DFT code calculated the vibrations at Γ and the Born charges in r²SCAN+U+rVV10, from the forces and the Berry phases with atoms moved, for the relaxed crystal, in its magnetic order. Perturbation theory here doesn't take that functional with spin, so the electronic permittivity is HSE06's, on the same structure. In our tests HSE06's electronic permittivity was 5% below the measured one in MnO, and 7 to 25% below PBEsol+U's in four oxides."], "by_quantity": ["birefringence: HSE06, on the structure from r²SCAN+U+rVV10, of the electrons alone, at long wavelengths; in size", "electronic permittivity: HSE06, on the structure from r²SCAN+U+rVV10", "refractive index: HSE06, on the structure from r²SCAN+U+rVV10, of the electrons alone, at long wavelengths"], "in_general": "Perturbation theory gives the electronic permittivity and, except in most magnets, the Born charges. Where it can't take the ground state's functional, another stands in. Harmonic vibrations give the ions' part. Against measurements, r²SCAN's electronic permittivity was typically 5% off (HSE06's 2%), at worst 31% high or 66% low, and the top frequency 3%. Across 120 crystals, r²SCAN's static permittivity was typically 4% off below 20, and 21% above. Our DFT code gives the electrons' response and force constants. A repeat uses VASP. Our own scripts take slopes where runs give only forces or Berry phases, impose symmetry and sum rules, find the modes, and apply Gonze and Lee's formulas."}, "values": {"electronic_permittivity": "5.51 (in HSE06, on the structure from r²SCAN+U+rVV10)", "static_permittivity": 7.2, "refractive_index": "2.346 (in HSE06, on the structure from r²SCAN+U+rVV10)", "birefringence": "0.323 (in HSE06, on the structure from r²SCAN+U+rVV10)", "lowest_optical_vibration_at_Γ_in_cm⁻¹": "75 (in r²SCAN+U+rVV10)", "highest_vibration_at_Γ_without_the_longitudinal_shift_in_cm⁻¹": "183 (in r²SCAN+U+rVV10)", "highest_vibration_at_Γ_with_the_longitudinal_shift_in_cm⁻¹": 189}, "structure": {"cell": {"a": 3.948, "c": 19.915}, "sites": [["Ni", "3a", 0, 0, 0], ["I", "6c", 0, 0, 0.2555]], "relaxed_in": "r²SCAN+U+rVV10 (U = 2.4 eV on Ni)", "starting_structure": "a calculated one from the Materials Project"}, "notes_on_the_results": {"notes": ["Our DFT code calculated the vibrations at Γ and the Born charges in r²SCAN+U+rVV10, from the forces and the Berry phases with atoms moved, for the relaxed crystal, in its magnetic order. Perturbation theory here doesn't take that functional with spin, so the electronic permittivity is HSE06's, on the same structure. In our tests HSE06's electronic permittivity was 5% below the measured one in MnO, and 7 to 25% below PBEsol+U's in four oxides.", "Electronic permittivity ε∞, with the ions held: 6.00 in the plane of a and b and 4.52 along c, with a mean of 5.51. Well below the gap and above the vibrations, the mean gives a refractive index of 2.346, and the birefringence is 0.323, with the lower index for a field along c.", "Born charges in e, as means over directions: Ni +1.72 (principal values +0.92, +2.12 and +2.12), I −0.86 (principal values −1.06, −1.06 and −0.46).", "Static permittivity, with the ions free and the cell held: 8.36 in the plane of a and b and 4.81 along c, with a mean of 7.18. Of the 1.67 that the ions add to the mean, 1.57 comes from the vibration at 148 cm⁻¹ (kinetic energy 81% Ni and 19% I). The polar vibrations' mean frequency, weighted by what each adds and taken over inverse squares, is 150 cm⁻¹.", "Optical vibrations at Γ, without the longitudinal shift, in cm⁻¹: 75 (×2), 128, 148* (×2), 183*. Those marked * are infrared-active. The lowest one's kinetic energy is 100% I, and the highest one's 81% Ni and 19% I. With the field that a long polar wave brings, the highest frequency in any direction is 189 cm⁻¹.", "For comparison, the crystal was relaxed again and calculated wholly in PBEsol, with a U of 6.2 eV on Ni, without dispersion forces. Its volume there is 0.9% smaller. That gives a mean electronic permittivity of 6.46 and a static one of 7.85, with the lowest vibration at 68 cm⁻¹."]}, "run_times": {"this_calculation": ["Our DFT code, r²SCAN+U+rVV10 finite-difference Γ-point phonons with their ground state (6 atoms, 100 k-points, spin-polarised): 3.5 min on 16 vCPUs (AMD EPYC).", "Our DFT code, r²SCAN+U+rVV10 single point with Berry-phase polarisation, 4 runs (6 atoms, 8×8×8 k-mesh, spin-polarised): 65 to 71 s each on 16 vCPUs, summing to 4.5 min.", "Our DFT code, HSE06 single point (6 atoms, 25 k-points, spin-polarised): 29 s on 16 vCPUs (AMD EPYC).", "Our DFT code, HSE06 DFPT permittivity and Born charges with their ground state (6 atoms, 25 k-points, spin-polarised): 7.5 min on 16 vCPUs (AMD EPYC).", "Our DFT code, HSE06 DFPT permittivity and Born charges with their ground state (6 atoms, 98 k-points, spin-polarised): 16 min on 32 vCPUs (Intel Xeon).", "Our DFT code, PBEsol+U single point, 2 runs (6 atoms, spin-polarised): 7 s (64 k-points) and 11 s (256 k-points) on 4 vCPUs (AMD EPYC).", "Our DFT code, PBEsol+U single point with band energies, 8 runs (6 atoms, 256 k-points, spin-polarised): from 8 s (bands at 12 k-points) to 18 s (bands at 50 k-points) on 4 vCPUs (AMD EPYC), summing to 1.7 min.", "Our DFT code, PBEsol+U DFPT permittivity and Born charges with their ground state (6 atoms, 25 k-points, spin-polarised): 57 s on 4 vCPUs (AMD EPYC).", "Our DFT code, PBEsol+U DFPT permittivity and Born charges with their ground state (6 atoms, 128 k-points, 128-point k-mesh for the field's response in a reduced basis, 576-point k-mesh for the sum of the electric susceptibility, spin-polarised): 2.5 min on 16 vCPUs (Intel Xeon).", "Our DFT code, PBEsol+U relaxation, 2 runs (6 atoms, spin-polarised): 22 s (64 k-points, 8 steps) and 28 s (256 k-points, 4 steps) on 4 vCPUs (AMD EPYC).", "Our DFT code, PBEsol+U DFPT Γ-point phonons, permittivity and Born charges with their ground state (6 atoms, 128 k-points, 128-point k-mesh for the field's response in a reduced basis, 784-point k-mesh for the sum of the electric susceptibility, spin-polarised): 5.5 min on 16 vCPUs (AMD EPYC).", "Together these used 15 vCPU-hours."]}}